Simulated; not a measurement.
{"formula": "Mg7Ni2Cu2", "space_group": "C2/m", "property": "relaxed structure and formation energy", "method": {"name": "r²SCAN", "program": "dft", "known_error": "On alloys and other crystals with few anions or none in our tests, it missed measured formation enthalpies by 0.05 eV per atom and volumes by 1.5% on average. Its competing phases and elements may have used any of our builds. Put on one zero, their energies agreed within 0.13 meV per atom in nine of ten, but about one magnetic run in fifty ended in another state."}, "notes": ["A learned potential took the relaxation's first steps, and DFT finished it. No distortion of lower symmetry was looked for, except any that an order of spins or orbitals brings, so the crystal may be unstable against one.", "The hull is built from a list of measured and predicted phases of these elements, in the same method. Most of those were relaxed by a learned potential and then loosely by DFT, which in a few left the potential's cell as it was.", "In our tests the cohesive energies of 22 transition metals missed by 0.4 eV per atom on average, and a compound carries its elements' errors in proportion.", "The states at the Fermi level are averaged over about 0.1 eV.", "A label such as Mg1 counts that element's sites, in the structure's order.", "The formation energy is relative to hcp Mg, ferromagnetic fcc Ni and fcc Cu.", "Our list of phases has no other structure of this formula, so none was compared."], "values": {"formation_energy_eV_per_atom": -0.029, "energy_above_hull_meV_per_atom": 87, "cohesive_energy_eV_per_atom": 2.67, "band_gap_eV": 0.0, "states_at_fermi_level_per_eV_per_atom": 0.41, "unenhanced_sommerfeld_coefficient_mJ_per_K2_per_mol_of_atoms": 0.96, "density_g_per_cm3": 3.78, "volume_Å3_per_atom": 16.54, "magnetic_order": "none", "dimensions_of_bonding": 3, "is_polar": false, "nearest_neighbours_Å": {"Mg–Ni": 2.59, "Mg–Cu": 2.63}, "neighbours": {"Mg1": "2 Cu at 2.65 Å (180° apart) and 10 Mg (2 at 2.93, 4 at 2.99 and 4 at 3.09 Å) [icosahedron]", "Mg2": "4 Ni (2 at 2.59 and 2 at 2.89 Å), 1 Cu at 2.63 Å and 6 Mg at 2.77 to 2.97 Å", "Mg3": "3 Cu (1 at 2.63, 1 at 2.77 and 1 at 2.92 Å), 2 Ni at 2.66 and 2.82 Å and 6 Mg at 2.91 to 3.11 Å", "Ni": "8 Mg at 2.59 to 2.89 Å, 2 Cu at 2.65 Å and 1 Ni at 2.91 Å", "Cu": "8 Mg at 2.63 to 2.92 Å, 2 Ni at 2.65 Å and 1 Cu at 3.05 Å"}, "lowest_mixture_of_other_formulas": [{"formula": "Mg4NiCu", "space_group": "P6_222", "share_of_atoms": 0.909, "formation_energy_eV_per_atom": -0.113, "structure_is_from": "the Materials Project"}, {"formula": "Mg2NiCu3", "space_group": "R-3m", "share_of_atoms": 0.061, "formation_energy_eV_per_atom": -0.137, "structure_is_from": "Alexandria"}, {"formula": "MgNi2", "space_group": "P6_3/mmc", "share_of_atoms": 0.03, "formation_energy_eV_per_atom": -0.167, "structure_is_from": "the Materials Project"}], "energy_above_that_mixture_meV_per_atom": 87}, "structure": {"cell": {"a": 6.811, "b": 7.979, "c": 6.919, "beta": 104.63}, "sites": [["Mg", "2a", 0, 0, 0], ["Mg", "4i", 0.1755, 0, 0.433], ["Mg", "8j", 0.2117, 0.3053, 0.1993], ["Ni", "4h", 0, 0.3174, 0.5], ["Cu", "4i", 0.3943, 0, 0.1696]], "relaxed_in": "r²SCAN", "before_relaxation": {"source": "a calculated one from the Alexandria database", "space_group": "C2/m", "cell": {"a": 6.859, "b": 8.02, "c": 6.978, "beta": 104.19}, "sites": [["Mg", "2a", 0, 0, 0], ["Mg", "4i", 0.1754, 0, 0.4322], ["Mg", "8j", 0.2123, 0.3052, 0.2003], ["Ni", "4h", 0, 0.3156, 0.5], ["Cu", "4i", 0.393, 0, 0.1646]]}}, "notes_on_the_results": {"notes": ["No lower state came from starting with parallel or opposed spins."]}, "run_times": {"relaxation_and_ground_state": ["The learned potential PET-OMat, first guess at the structure, which DFT may not use (11 atoms): 6 s on 4 vCPUs (AMD EPYC).", "r²SCAN single point, 4 runs (11 atoms): from 14 s (180 k-points, light settings) to 22 s (250 k-points, light settings) on 4 vCPUs (Intel Xeon), summing to 73 s.", "r²SCAN single point, 9 runs: from 7 s (11 atoms, 180 k-points, spin-polarised, light settings) to 30 s (22 atoms, 90 k-points, spin-polarised, light settings) on 16 vCPUs (Intel Xeon), summing to 2.5 min.", "r²SCAN relaxation (11 atoms, 245 k-points, 6 steps): 29 s on 16 vCPUs (Intel Xeon).", "r²SCAN single point with band energies (11 atoms, 256 k-points, bands at 344 k-points): 19 s on 16 vCPUs (Intel Xeon).", "Together these used 59 vCPU-minutes."]}}